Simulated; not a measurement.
{"material": "amorphous SiO₂/largely crystalline HfO₂ with an oxide layer of Po, at 10.9×10¹⁴ cations/cm²", "family": "thinner and thicker dipole layers between amorphous silica and largely crystalline hafnia", "design": {"dopant": "Po", "codopant": null, "share": 50, "cations": 12}, "added_cations_1e14_per_cm2": {"Po": 10.88}, "method": "Learned potentials made this structure. NEP89 quenched the two films, and PET-MAD relaxed them, and then, with every mass set to 25 u, melted the middle of the stack at 5000 K, held it at 3200 K for 4.5 ps, cooled it to 1400 K in 9 ps and then to 100 K, and relaxed it. r²SCAN at 500 eV (PAW, Γ point, dipole correction) then relaxed it for up to 12 steps, towards 0.12 eV/Å. Atoms tagged 0 stayed where the potentials put them, and those tagged 2 moved as one body. The undoped stacks' and crystalline oxides' values were calculated beforehand in the DFT code, with the same PAW files. A threshold shift is the vacuum step of a blank, which is the same stack with a layer of HfO₂, less this stack's. The blank's layer has as many cations as this one. What HSE06 adds to the blank is taken from a blank with eight. No cell was tested for whether bonds still join the silica to the hafnia.", "check_against_measurements": "At this dose the method failed its check. With La, Al and Y, mean shifts from the blank were 0.37 V off, where predicting no shift gives 0.29, though the three came out in the measured order. From the stack with no layer, which wasn't the check's zero, they were 0.20 V off. The measured values were interpolated or scaled from other doses, and the other elements and quantities are unchecked at this one. No measured shift was compared for Po.", "limits": "There is no silicon channel, gate metal or fixed charge, and the layer was put at the interface by hand. The potentials have no explicit long-range electrostatics. PET-MAD's energies favour large dipoles more than r²SCAN's do, so it probably exaggerates differences between layers. The slab's free faces can set its gap. The melt's height is fixed by an assumed volume for each oxide, which the added thickness mostly repeats.", "note": "This is one small glass. Its step scatters from glass to glass by 0.6 to 1.2 V, depending on the layer, so only the mean of many is a prediction. A state's shares are as the DFT code divides it among the atoms, and another division would give other shares.", "zero_of_the_shifts": "The blank only adds HfO₂ to HfO₂, which should shift nothing, yet its vacuum step lies 0.41 ± 0.05 V from that of the stack with no layer, for an unknown cause. So the zero of these shifts is unsure by about that much, and those from the blank were mostly more negative than the measured ones.", "threshold_shift_of_all_cells_V": {"mean": -0.994, "standard_error": 0.062, "cells": 125, "mean_from_the_stack_with_no_layer": -0.578}, "r2SCAN": {"vacuum_step_hafnia_less_silica_eV": -1.105, "slab_gap_eV": 2.475, "highest_filled_state_shares": {"O": 0.85, "Si": 0.0, "Hf": 0.03, "Po": 0.12}, "lowest_empty_state_shares": {"O": 0.5, "Si": 0.03, "Hf": 0.04, "Po": 0.43}, "threshold_shift_V": -0.364, "largest_force_left_eV_per_angstrom": 0.565, "dopants": {"Po": {"effective_coordination_number": 4.12, "oxygen_bond_angstrom": 2.118, "share_of_its_oxygens_on_Si": 0.37, "share_of_its_oxygens_on_Hf": 0.42}}, "Si_O_Si_bridges": 39, "oxygens_on_one_Si": 18, "O_O_bonds": 0}, "structure_from_the_learned_potentials": {"cell_angstrom": [10.5, 10.5, 31.0], "elements": "O O Si O O O O O O O Si O O O Si Si O O Si Si O O Si Si O O Si O Si Si O Si Si Si Si Si O Si Si O Si O Si O O O O O Si O O O O O O Si O O O O O O O Si O O Si O O O O O O Hf Hf Hf O O O Hf O O O O O Hf O O O Hf Hf Hf O O O Hf O O O O O Hf O O O O O O O Hf O O O O Hf O Hf O O Hf Hf O O O Hf O O O O O Hf O Hf Hf Hf Hf O Hf O O O Hf O Hf O O Po O O O O O O O O Po Po Po Po O Po Po Po Po O Po O O O Po O O O O O O Po O O O", "tags": "101000101101001011110110100000111000111111111010111100001000001000010111221122212111221111121222212112122121221211111212211122222221111211122221111111111111111111111111111111111111", "positions_angstrom": [[6.104, 9.39, 10.981], [10.096, 2.97, 5.985], [2.829, 9.491, 10.157], [10.276, 7.886, 8.108], [8.275, 9.634, 7.465], [0.673, 5.413, 7.226], [8.422, 5.148, 10.183], [6.567, 9.819, 5.32], [4.357, 3.644, 13.436], [8.542, 9.342, 16.515], [7.968, 6.648, 6.334], [9.668, 6.223, 13.092], [10.433, 0.871, 7.529], [6.603, 4.826, 8.326], [8.854, 7.63, 13.331], [10.237, 1.318, 5.975], [6.319, 6.513, 17.774], [10.406, 1.384, 12.624], [6.863, 2.842, 11.355], [3.168, 2.801, 12.699], [8.426, 7.992, 5.478], [6.08, 4.182, 10.825], [4.541, 4.204, 14.961], [3.906, 7.888, 7.884], [1.211, 6.294, 9.667], [9.047, 0.356, 5.35], [1.273, 0.52, 8.36], [5.052, 3.951, 6.504], [8.095, 9.594, 5.852], [8.754, 8.41, 8.416], [7.855, 7.223, 14.552], [6.306, 0.03, 12.157], [3.349, 1.922, 9.752], [2.573, 0.771, 5.82], [4.541, 2.48, 6.955], [5.128, 10.182, 5.985], [7.372, 9.15, 20.234], [0.195, 2.991, 12.589], [7.115, 8.153, 10.769], [6.389, 6.823, 10.19], [6.82, 5.286, 9.869], [5.414, 9.991, 13.422], [6.181, 5.457, 18.932], [1.7, 3.53, 12.828], [3.433, 2.81, 11.086], [2.347, 10.496, 7.256], [5.937, 1.523, 11.589], [4.578, 6.407, 7.735], [9.154, 3.7, 9.946], [10.276, 3.572, 11.12], [8.8, 7.404, 18.464], [8.023, 2.552, 10.223], [7.896, 7.128, 7.903], [5.435, 1.147, 6.667], [3.135, 2.264, 6.159], [9.962, 4.317, 6.947], [0.57, 0.398, 15.164], [4.354, 2.448, 8.562], [2.32, 7.533, 7.645], [6.473, 6.124, 5.977], [8.878, 5.3, 6.224], [1.109, 0.936, 5.14], [3.865, 8.526, 9.354], [0.96, 6.769, 8.12], [9.624, 3.639, 8.394], [4.681, 8.892, 6.87], [5.628, 5.337, 7.127], [1.842, 1.876, 9.083], [3.78, 10.468, 5.061], [8.408, 8.677, 9.938], [9.943, 3.583, 13.956], [1.358, 9.836, 9.464], [5.874, 5.695, 23.928], [7.129, 2.193, 25.51], [0.834, 2.18, 21.728], [8.803, 3.992, 20.512], [8.597, 5.697, 24.115], [5.875, 2.194, 23.928], [5.837, 0.444, 25.885], [3.352, 3.875, 20.493], [5.835, 7.45, 25.884], [4.778, 0.388, 22.389], [4.81, 0.585, 18.059], [4.612, 2.186, 20.387], [0.582, 3.946, 25.876], [9.713, 7.445, 24.403], [3.388, 8.258, 14.494], [9.956, 7.415, 22.243], [4.678, 4.034, 22.266], [5.862, 2.138, 21.907], [0.898, 9.286, 21.723], [7.131, 9.192, 25.51], [1.974, 0.485, 21.699], [3.349, 2.196, 24.124], [5.878, 9.19, 23.926], [9.712, 3.945, 24.402], [0.583, 0.445, 25.877], [1.863, 2.534, 19.967], [8.599, 9.194, 24.116], [1.96, 3.921, 22.073], [9.952, 5.724, 20.223], [4.461, 7.448, 24.414], [10.059, 7.25, 16.37], [8.279, 7.443, 25.933], [3.024, 3.945, 25.936], [4.766, 7.391, 22.25], [5.836, 3.948, 25.885], [9.913, 9.219, 20.302], [8.276, 3.945, 25.928], [1.874, 9.194, 25.51], [9.934, 4.05, 22.223], [0.582, 7.445, 25.877], [6.773, 1.262, 16.293], [9.971, 0.395, 22.28], [5.977, 5.779, 21.849], [4.935, 5.478, 20.012], [10.046, 5.714, 17.914], [0.625, 5.689, 23.92], [5.983, 8.403, 15.878], [1.875, 5.693, 25.508], [7.131, 5.695, 25.51], [7.37, 5.755, 20.085], [1.138, 5.034, 16.917], [2.559, 1.049, 16.898], [9.712, 0.446, 24.404], [3.347, 9.198, 24.124], [3.023, 0.446, 25.939], [3.348, 5.697, 24.122], [0.622, 2.193, 23.922], [8.278, 0.444, 25.931], [4.463, 0.446, 24.415], [7.188, 0.617, 21.811], [8.657, 7.525, 20.584], [5.906, 9.184, 21.776], [8.669, 0.336, 20.558], [4.464, 3.948, 24.413], [3.288, 3.545, 15.745], [7.747, 7.376, 16.588], [2.128, 5.486, 20.127], [0.624, 9.19, 23.922], [8.595, 2.194, 24.116], [1.876, 2.195, 25.508], [3.021, 7.445, 25.937], [0.871, 5.711, 21.787], [7.861, 1.075, 18.792], [1.78, 8.796, 16.33], [2.837, 7.396, 19.503], [6.082, 3.928, 15.48], [4.338, 5.84, 14.975], [9.151, 3.965, 18.481], [2.989, 1.347, 13.378], [6.359, 3.883, 18.469], [7.613, 3.197, 12.751], [7.88, 0.067, 12.503], [2.439, 8.737, 11.527], [0.036, 8.906, 17.499], [1.814, 6.728, 11.632], [5.338, 7.949, 14.028], [2.578, 0.111, 15.102], [9.659, 2.154, 20.468], [8.315, 4.78, 13.962], [2.464, 6.768, 15.8], [6.652, 10.304, 17.678], [3.46, 0.458, 19.631], [4.612, 9.367, 20.234], [7.515, 3.203, 16.958], [7.714, 7.732, 12.195], [9.816, 8.911, 13.526], [3.575, 6.042, 11.718], [2.089, 3.138, 17.375], [3.502, 6.893, 17.46], [3.628, 0.393, 10.246], [8.466, 5.292, 16.367], [3.58, 3.835, 18.427], [1.913, 7.522, 21.602], [7.146, 3.718, 21.591], [9.281, 0.367, 14.038], [1.914, 9.328, 19.622], [0.957, 7.225, 18.556], [7.238, 7.395, 22.026]]}, "structure_after_r2SCAN": {"cell_angstrom": [10.5, 10.5, 31.0], "elements": "O O Si O O O O O O O Si O O O Si Si O O Si Si O O Si Si O O Si O Si Si O Si Si Si Si Si O Si Si O Si O Si O O O O O Si O O O O O O Si O O O O O O O Si O O Si O O O O O O Hf Hf Hf O O O Hf O O O O O Hf O O O Hf Hf Hf O O O Hf O O O O O Hf O O O O O O O Hf O O O O Hf O Hf O O Hf Hf O O O Hf O O O O O Hf O Hf Hf Hf Hf O Hf O O O Hf O Hf O O Po O O O O O O O O Po Po Po Po O Po Po Po Po O Po O O O Po O O O O O O Po O O O", "tags": "101000101101001011110110100000111000111111111010111100001000001000010111221122212111221111121222212112122121221211111212211122222221111211122221111111111111111111111111111111111111", "positions_angstrom": [[6.102, 9.456, 10.939], [10.096, 2.97, 5.985], [2.825, 9.504, 10.162], [10.276, 7.886, 8.108], [8.275, 9.634, 7.465], [0.673, 5.413, 7.226], [8.429, 5.251, 10.136], [6.567, 9.819, 5.32], [4.296, 3.632, 13.422], [8.415, 9.528, 16.544], [7.968, 6.648, 6.334], [9.732, 6.458, 13.149], [10.433, 0.871, 7.529], [6.603, 4.826, 8.326], [8.871, 7.841, 13.302], [10.237, 1.318, 5.975], [6.269, 6.56, 17.552], [10.329, 1.562, 12.512], [6.886, 2.934, 11.423], [3.12, 2.765, 12.688], [8.426, 7.992, 5.478], [6.125, 4.286, 10.883], [4.339, 4.165, 14.969], [3.906, 7.888, 7.884], [1.215, 6.282, 9.662], [9.047, 0.356, 5.35], [1.273, 0.52, 8.36], [5.052, 3.951, 6.504], [8.095, 9.594, 5.852], [8.754, 8.41, 8.416], [7.816, 7.475, 14.488], [6.311, 0.133, 12.068], [3.339, 1.931, 9.741], [2.573, 0.771, 5.82], [4.541, 2.48, 6.955], [5.128, 10.182, 5.985], [7.259, 9.358, 20.064], [0.166, 3.159, 12.575], [7.107, 8.212, 10.736], [6.378, 6.89, 10.158], [6.818, 5.349, 9.853], [5.431, 10.112, 13.359], [6.093, 5.593, 18.787], [1.695, 3.586, 12.856], [3.379, 2.824, 11.072], [2.347, 10.496, 7.256], [5.92, 1.616, 11.531], [4.578, 6.407, 7.735], [9.166, 3.8, 9.941], [10.294, 3.786, 11.119], [8.696, 7.526, 18.346], [8.059, 2.657, 10.297], [7.896, 7.128, 7.903], [5.435, 1.147, 6.667], [3.135, 2.264, 6.159], [9.962, 4.317, 6.947], [0.58, 0.835, 15.101], [4.354, 2.448, 8.562], [2.32, 7.533, 7.645], [6.473, 6.124, 5.977], [8.878, 5.3, 6.224], [1.109, 0.936, 5.14], [3.853, 8.53, 9.354], [0.96, 6.769, 8.12], [9.624, 3.639, 8.394], [4.681, 8.892, 6.87], [5.628, 5.337, 7.127], [1.835, 1.88, 9.072], [3.78, 10.468, 5.061], [8.414, 8.714, 9.927], [9.9, 3.788, 13.926], [1.356, 9.839, 9.467], [5.727, 5.913, 23.742], [6.982, 2.411, 25.323], [0.695, 2.4, 21.557], [8.68, 4.199, 20.328], [8.45, 5.915, 23.928], [5.728, 2.412, 23.741], [5.69, 0.662, 25.698], [3.242, 4.105, 20.332], [5.688, 7.668, 25.697], [4.613, 0.595, 22.174], [4.681, 0.902, 17.751], [4.484, 2.423, 20.181], [0.435, 4.164, 25.69], [9.566, 7.664, 24.216], [3.363, 8.533, 14.531], [9.814, 7.627, 22.056], [4.544, 4.263, 22.078], [5.713, 2.354, 21.718], [0.77, 9.534, 21.548], [6.984, 9.41, 25.323], [1.814, 0.735, 21.547], [3.202, 2.414, 23.937], [5.73, 9.409, 23.74], [9.564, 4.164, 24.215], [0.436, 0.663, 25.69], [1.739, 2.76, 19.732], [8.452, 9.413, 23.929], [1.833, 4.111, 21.892], [9.861, 5.928, 20.058], [4.314, 7.666, 24.228], [9.952, 7.452, 16.288], [8.131, 7.662, 25.746], [2.876, 4.164, 25.75], [4.605, 7.608, 22.018], [5.688, 4.166, 25.698], [9.786, 9.438, 20.099], [8.129, 4.164, 25.742], [1.727, 9.412, 25.323], [9.8, 4.269, 22.034], [0.434, 7.663, 25.69], [6.787, 1.38, 16.082], [9.807, 0.602, 22.085], [5.842, 6.01, 21.683], [4.817, 5.689, 19.819], [10.042, 5.931, 17.796], [0.478, 5.908, 23.734], [5.93, 8.634, 15.816], [1.728, 5.911, 25.322], [6.983, 5.914, 25.323], [7.25, 5.957, 19.945], [1.182, 5.318, 16.807], [2.108, 1.08, 17.379], [9.565, 0.664, 24.217], [3.2, 9.416, 23.937], [2.875, 0.664, 25.752], [3.2, 5.915, 23.936], [0.474, 2.412, 23.735], [8.131, 0.662, 25.745], [4.316, 0.664, 24.228], [7.029, 0.84, 21.609], [8.519, 7.73, 20.438], [5.734, 9.418, 21.556], [8.525, 0.561, 20.387], [4.316, 4.166, 24.226], [3.219, 3.167, 15.691], [7.69, 7.576, 16.484], [2.043, 5.736, 20.0], [0.477, 9.409, 23.735], [8.448, 2.413, 23.929], [1.729, 2.413, 25.322], [2.874, 7.664, 25.75], [0.753, 5.935, 21.624], [7.688, 1.328, 18.64], [1.548, 9.085, 16.154], [2.793, 7.67, 19.434], [5.915, 4.074, 15.484], [3.947, 5.769, 15.026], [9.095, 4.209, 18.289], [2.917, 1.314, 13.352], [6.313, 4.006, 18.43], [7.585, 3.226, 12.85], [7.872, 0.169, 12.452], [2.436, 8.736, 11.528], [-0.083, 9.114, 17.486], [1.885, 6.7, 11.573], [5.256, 8.18, 13.983], [2.522, 0.406, 15.353], [9.548, 2.362, 20.268], [8.319, 5.006, 13.895], [2.339, 6.997, 15.757], [6.503, 10.526, 17.527], [3.316, 0.711, 19.342], [4.545, 9.59, 19.931], [7.365, 3.337, 16.835], [7.719, 7.818, 12.162], [9.808, 9.142, 13.516], [3.679, 6.12, 11.629], [1.893, 3.287, 17.364], [3.413, 7.361, 17.354], [3.629, 0.405, 10.245], [8.449, 5.358, 16.024], [3.443, 4.07, 18.253], [1.785, 7.764, 21.498], [7.027, 3.897, 21.398], [9.257, 0.602, 13.939], [1.804, 9.552, 19.492], [0.89, 7.452, 18.445], [7.091, 7.615, 21.862]]}, "run_times": ["melt and quench of 2 cells with the learned potential PET-MAD, 64 runs (180 atoms): 2,282 to 5,614 s each on 4 vCPUs (AMD EPYC, Intel Xeon).", "r²SCAN relaxation, 125 runs (180 atoms): 620 to 2,383 s each on 16 vCPUs (AMD EPYC, Intel Xeon).", "HSE06 single point, 4 runs (180 atoms): 995 to 1,113 s each on 16 vCPUs (AMD EPYC)."]}